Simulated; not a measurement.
{"formula": "Ca2EuSbO6", "space_group": "Pc", "property": "electric field gradients and quadrupole couplings", "method": {"name": "r²SCAN", "program": "dft", "known_error": "In our tests on 74 crystals, none a known magnet or with a U, 83 quadrupole couplings lay typically 10% from the measured ones, but small ones can be far off, and in four salts with nearly degenerate d orbitals Fe's Mössbauer splittings were mostly 1.6 to 3 times too large."}, "notes": ["The gradients are for atoms at rest. Vzz is the tensor's principal value of largest size. A coupling is the size of eQVzz/h, for the isotope's tabulated quadrupole moment Q (Stone, IAEA, INDC(NDS)-0833, 2021). A site's number counts its element's sites in the structure's order.", "Spin–orbit coupling is left out, which can move the gradients at and beside Eu and Sb. In our tests it moved some heavy elements' by next to nothing, and Bi's in Bi₂Se₃ by over half.", "The gradients are those of the magnetic state, whose order, uneven filling of the orbitals or slight distortion can give a site a gradient or an asymmetry that the structure's symmetry forbids. Where it makes a site's atoms differ, the largest is given. An NQR line leaves out the hyperfine field of that order, which would split it.", "The remaining notes are on the crystal's structure and ground state.", "r²SCAN puts Eu's filled 4f levels too high, which narrows the gap of a compound of divalent Eu or closes it, and its volume can be 5% too small. It also binds trivalent Eu too weakly, by about 0.6 eV for each Eu atom beyond its usual error, in our test against measurement.", "Beside the open 4f shell of trivalent Ce, Eu or Yb, the gap in r²SCAN usually opens at the 4f levels, and was 4 to 8 times too narrow in our tests on five oxides.", "r²SCAN can choose the wrong magnetic order, or give one to a crystal that really has none."], "caution": "Some of these results are doubtful; see the notes after them.", "values": {"sites": {"Ca1": {"Vzz_1e21_V_per_m2": -3.11, "asymmetry": 0.51, "isotope": "43Ca", "quadrupole_coupling_size_MHz": 3.07, "highest_NQR_line_MHz": 0.641}, "Ca2": {"Vzz_1e21_V_per_m2": -1.74, "asymmetry": 0.8, "isotope": "43Ca", "quadrupole_coupling_size_MHz": 1.71, "highest_NQR_line_MHz": 0.342}, "Eu": {"Vzz_1e21_V_per_m2": null}, "Sb": {"Vzz_1e21_V_per_m2": -2.49, "asymmetry": 0.77, "Vzz_axis": "at 14° to its shortest bond (to O)", "isotope": "121Sb", "quadrupole_coupling_size_MHz": 32.6, "highest_NQR_line_MHz": 8.97}, "O1": {"Vzz_1e21_V_per_m2": 6.54, "asymmetry": 0.31, "isotope": "17O", "quadrupole_coupling_size_MHz": 4.05, "highest_NQR_line_MHz": 1.19}, "O2": {"Vzz_1e21_V_per_m2": 6.44, "asymmetry": 0.63, "isotope": "17O", "quadrupole_coupling_size_MHz": 3.99, "highest_NQR_line_MHz": 1.12}, "O3": {"Vzz_1e21_V_per_m2": 7.37, "asymmetry": 0.35, "isotope": "17O", "quadrupole_coupling_size_MHz": 4.56, "highest_NQR_line_MHz": 1.34}, "O4": {"Vzz_1e21_V_per_m2": 7.3, "asymmetry": 0.27, "isotope": "17O", "quadrupole_coupling_size_MHz": 4.52, "highest_NQR_line_MHz": 1.34}, "O5": {"Vzz_1e21_V_per_m2": 6.64, "asymmetry": 0.33, "isotope": "17O", "quadrupole_coupling_size_MHz": 4.11, "highest_NQR_line_MHz": 1.21}, "O6": {"Vzz_1e21_V_per_m2": 6.53, "asymmetry": 0.59, "isotope": "17O", "quadrupole_coupling_size_MHz": 4.04, "highest_NQR_line_MHz": 1.14}}}, "structure": {"cell": {"a": 5.596, "b": 5.86, "c": 9.809, "beta": 124.36}, "sites": [["Ca", "2a", 0, 0.1974, 0], ["Ca", "2a", 0.2295, 0.2459, 0.7466], ["Eu", "2a", 0.4521, 0.3119, 0.4882], ["Sb", "2a", 0.7308, 0.2452, 0.2488], ["O", "2a", 0.0796, 0.0691, 0.3082], ["O", "2a", 0.3927, 0.4275, 0.199], ["O", "2a", 0.4948, 0.0403, 0.6754], ["O", "2a", 0.6222, 0.3112, 0.0212], ["O", "2a", 0.8315, 0.1875, 0.4767], ["O", "2a", 0.9878, 0.4786, 0.8253]], "relaxed_in": "r²SCAN", "starting_structure": "a guess, made by putting other elements into another crystal's structure, and relaxing or resizing it with learned potentials"}, "ground_state": {"method": "r²SCAN", "program": "dft", "energy_above_hull_meV_per_atom": 2, "magnetic_order": "ferromagnetic", "kind_of_order_is_decided_in_this_method": false}, "notes_on_the_results": {"notes": ["In 10²¹ V/m², Vzz comes out as −17.3 (asymmetry 0.66) at Eu. That isn't given as a value, since the f shell isn't half full, and this calculation can't be relied on for which of its orbitals are filled.", "By Löwdin's projections, Sb's p orbital along the axis of Vzz holds 0.60 electrons, and the two across it 0.60 each on average. These counts move charge from anions to cations, so they compare only between sites with like neighbours, and to about 0.03 electron. In our tests an imbalance of under 0.2 electron followed the gradient poorly.", "Where the asymmetry is near 1, Vzz's sign and axis say little.", "The remaining notes are on the crystal's structure and ground state.", "Its Eu has a moment of about 6 μB, which marks it as trivalent, or nearly so. The real trivalent ion has no moment in its ground state, since its orbital moment, which is left out here, cancels its spin. r²SCAN also puts its one empty majority-spin 4f level at or just above the Fermi level, which closes any real gap or makes it far too narrow.", "The magnetic order is undecided, since the lowest states are too close to rank with confidence.", "The gap depends on the order: in r²SCAN and on the same k-points, another state, with opposed spins and no net moment, has a gap that is 0.08 eV wider."]}, "run_times": {"this_property": ["r²SCAN single point with electric field gradients (20 atoms, 160 k-points, spin-polarised): 3.8 min on 16 vCPUs (Intel Xeon).", "r²SCAN single point (20 atoms, 160 k-points, spin-polarised): 3.9 min on 16 vCPUs (AMD EPYC).", "Together these used 2.1 vCPU-hours."]}}